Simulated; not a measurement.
{"material": "Fm-3m ThN(111) on P6₃mc Ru₇B₃(0001)", "family": "joints between two conductors", "design": {"substrate": "Ru7B3", "film": "ThN", "fit": 1}, "method": "One abrupt interface between two stoichiometric slabs in vacuum, at 0 K, with the film strained to the substrate. Indices are on the axes of each space group's standard setting. Each crystal was relaxed beforehand in r²SCAN+rVV10 in VASP. The learned potential PET-MAD ranked its faces and endings, and with D3 chose the arrangement, and but for magnetic metals and some other magnets set the film's thinning and inner displacements and each slab's far face, which DFT holds as they are. r²SCAN+rVV10 in our DFT code (PAW, 480 eV, dipole correction) relaxed up to 6 Å on each side of the interface, and the same atoms of each slab alone, for up to three pairs of endings. The values are those of the pair with the highest work of separation less the cost of its two cuts, which is the potential's less what the bare slabs gain in DFT.", "check_against_measurements": {"summary": "The works were compared with published values for 30 pairs. The 6 pairs of solid elements, whose values rest on estimated surface energies, were 0.27 J/m² off (root mean square), but the 24 of a metal on a carbide, nitride or boride, mostly measured as liquid drops and then raised by 28% (the median by which the solid metals' calculated surface energies exceed their liquids' measured surface tensions), were 1.3 J/m² too high on average, and their differences hardly beat predicting none (1.15 against 1.26 J/m²). The work functions of 41 faces, nearly all of elements, were 0.31 eV off, and 0.11 eV too low on average. Works between other compounds, and the distance, are unchecked. About a fifth of the library was added after this comparison: most of its magnets, ordered alloys and semimetals, every crystal of over 24 atoms, and those with Pr, Nd or a noble gas.", "properties": {"work of separation": {"bar": "missed, with an error in a change of 1.18 J/m², against a bar of 0.45 and 1.44 for predicting no change", "least_change_taken_as_resolved": "1.45 J/m²"}, "contact potential": {"bar": "missed, with an error in a change of 0.41 eV, against a bar of 0.30 and 0.82 for predicting no change", "least_change_taken_as_resolved": "0.45 eV"}}}, "warnings": ["Nothing tests how far the two crystals would react in time, or whether this interface could be grown. Other faces, endings or oxygen contents can give very different values."], "substrate": {"formula": "Ru7B3", "space_group": "P6_3mc", "lattice_lengths_A": [7.454, 7.454, 4.7], "face": "(0001)", "cells_in_the_ending": 1, "outer_planes_before_relaxing": "Ru₄, Ru₃ at 0.8 Å, B₃ at 1.2 Å, Ru₄ at 2.4 Å", "on_the_relaxed_bare_face": "each element's outermost atom lies at a depth of 0.0 Å for Ru and 1.0 Å for B", "bare_work_function_eV": 4.7}, "film": {"formula": "ThN", "space_group": "Fm-3m", "lattice_lengths_A": [5.16, 5.16, 5.16], "face": "(111)", "cells_in_the_ending": 1, "outer_planes_before_relaxing": "Th, N at 1.5 Å, Th at 3.0 Å", "on_the_relaxed_bare_face": "each element's outermost atom lies at a depth of 0.0 Å for Th and 1.3 Å for N", "note": "The lattice lengths are the unstrained crystal's, and the bare levels the strained film's.", "bare_work_function_eV": 3.72}, "fit": "4 cells of ThN(111) on 1 of Ru₇B₃(0001), with [1-10] along [11-20], in 48.1 Å² and 82 atoms; the film is strained by +2.1% and +2.1% in the plane and −2.1% along its normal", "values": {"work_of_separation_J_per_m2": 4.81, "shortest_distance_across_A": 2.81, "contact_potential_eV": -0.98}, "standard_errors": {}, "definitions": {"work_of_separation_J_per_m2": "The energy to part the interface into two relaxed slabs, with the film still strained.", "shortest_distance_across_A": "The shortest distance between an atom of the substrate and one of the film.", "contact_potential_eV": "The film's work function less the substrate's, on the bare faces that join."}, "search": ["the learned potential PET-MAD, with D3's dispersion, relaxed 64 placings of 4 pairs of endings, and has a work of separation of 5.20 J/m² for this one", "Ru₇B₃ ends, before relaxing and in one cell of its face, in Ru₄, Ru₃ at 0.8 Å, B₃ at 1.2 Å, Ru₄ at 2.4 Å", "ThN ends, before relaxing and in one cell of its face, in Th, N at 1.5 Å, Th at 3.0 Å"], "other_endings": ["in the same DFT with Ru₇B₃ ending in Ru₃, B₃ at 0.4 Å, Ru₄ at 1.5 Å, Ru₃ at 2.3 Å, which ranks 0.42 J/m² behind: contact potential −1.42 eV and work of separation 4.65 J/m², with a bare work function of 5.14 eV for Ru₇B₃ and Th–Ru nearest across (its joined cell's furthest atom, of Th, moved 0.31 Å)"], "bonding": "shortest distance across 2.81 Å (Th–Ru, the film's atom first); contacts within 1.17 times their covalent radii and 0.7 Å of both atoms' shortest: Th–Ru 31.2 per nm² at 2.81–3.16 Å", "structure": {"cell_A": [[7.454, 0.0, 0.0], [-3.727, 6.455, 0.0], [0.0, 0.0, 35.84]], "symbols": "B B B Ru Ru Ru Ru Ru Ru Ru B B B Ru Ru Ru Ru Ru Ru Ru B B B Ru Ru Ru Ru Ru Ru Ru B B B Ru Ru Ru Ru Ru Ru Ru B B B Ru Ru Ru Ru Ru Ru Ru N Th N Th N Th N Th N Th N Th N Th N Th N Th N Th N Th N Th N Th N Th N Th N Th", "substrate_atoms": 50, "positions_from_the_learned_potential_A": [[5.41, 1.18, 6.99], [2.05, 1.18, 6.99], [3.73, 4.09, 6.99], [0.0, 1.61, 7.21], [-2.33, 5.65, 7.21], [2.34, 5.65, 7.21], [0.0, 4.3, 7.91], [2.27, 2.99, 7.84], [5.18, 2.99, 7.84], [3.73, 0.47, 7.84], [0.0, 2.46, 9.08], [-1.59, 5.22, 9.08], [1.59, 5.22, 9.08], [6.05, 0.81, 9.37], [1.4, 0.81, 9.37], [3.73, 4.84, 9.37], [3.72, 2.15, 10.17], [-0.0, 5.93, 10.27], [1.41, 3.49, 10.27], [-1.41, 3.49, 10.27], [5.33, 1.22, 11.34], [2.12, 1.22, 11.35], [3.73, 4.0, 11.35], [-0.0, 1.57, 11.77], [-2.37, 5.67, 11.77], [2.37, 5.67, 11.77], [-0.0, 4.31, 12.56], [2.35, 2.95, 12.6], [5.1, 2.94, 12.6], [3.73, 0.56, 12.6], [0.01, 2.45, 13.7], [-1.61, 5.24, 13.7], [1.61, 5.23, 13.7], [6.07, 0.8, 14.11], [1.39, 0.81, 14.11], [3.73, 4.85, 14.11], [3.73, 2.16, 14.98], [0.01, 5.93, 14.94], [1.41, 3.49, 14.94], [-1.4, 3.49, 14.94], [5.36, 1.21, 16.15], [2.1, 1.22, 16.15], [3.73, 4.04, 16.15], [0.01, 1.64, 16.32], [-2.3, 5.64, 16.31], [2.32, 5.64, 16.31], [0.01, 4.31, 17.12], [2.31, 2.98, 17.33], [5.15, 2.98, 17.33], [3.73, 0.52, 17.33], [3.75, 0.05, 28.85], [3.75, 2.2, 28.16], [5.62, 1.12, 26.29], [3.75, 0.04, 25.09], [3.76, 2.19, 23.66], [5.63, 1.11, 22.14], [0.03, 6.41, 20.88], [3.75, 2.18, 19.59], [0.02, 0.05, 28.85], [0.03, 2.2, 28.16], [1.89, 1.12, 26.29], [0.03, 0.04, 25.09], [0.03, 2.18, 23.65], [1.87, 1.1, 22.14], [0.03, 0.04, 20.77], [0.01, 2.19, 19.17], [1.89, 3.27, 28.85], [1.89, 5.43, 28.16], [3.76, 4.35, 26.29], [1.89, 3.27, 25.09], [1.91, 5.43, 23.65], [3.75, 4.37, 22.14], [1.82, 3.32, 20.88], [1.89, 5.42, 19.16], [-1.84, 3.27, 28.85], [-1.84, 5.43, 28.16], [0.03, 4.35, 26.29], [-1.84, 3.27, 25.09], [-1.85, 5.43, 23.65], [0.02, 4.34, 22.12], [-1.76, 3.31, 20.87], [-1.86, 5.42, 19.15]], "relaxed_positions_A": [[5.41, 1.18, 6.99], [2.05, 1.18, 6.99], [3.73, 4.09, 6.99], [0.0, 1.61, 7.21], [-2.33, 5.65, 7.21], [2.34, 5.65, 7.21], [0.0, 4.3, 7.91], [2.27, 2.99, 7.84], [5.18, 2.99, 7.84], [3.73, 0.47, 7.84], [0.0, 2.46, 9.08], [-1.59, 5.22, 9.08], [1.59, 5.22, 9.08], [6.05, 0.81, 9.37], [1.4, 0.81, 9.37], [3.73, 4.84, 9.37], [3.72, 2.15, 10.17], [-0.0, 5.93, 10.27], [1.41, 3.49, 10.27], [-1.41, 3.49, 10.27], [5.33, 1.22, 11.34], [2.12, 1.22, 11.35], [3.73, 4.0, 11.35], [0.0, 1.57, 11.77], [-2.37, 5.67, 11.77], [2.37, 5.67, 11.77], [-0.0, 4.3, 12.57], [2.35, 2.95, 12.61], [5.11, 2.95, 12.61], [3.73, 0.56, 12.61], [0.0, 2.44, 13.69], [-1.61, 5.23, 13.7], [1.61, 5.23, 13.7], [6.05, 0.81, 14.09], [1.4, 0.81, 14.08], [3.73, 4.84, 14.08], [3.73, 2.15, 14.95], [0.0, 5.91, 14.93], [1.39, 3.5, 14.94], [-1.39, 3.49, 14.94], [5.34, 1.23, 16.14], [2.12, 1.23, 16.14], [3.73, 4.01, 16.14], [0.0, 1.59, 16.35], [-2.34, 5.66, 16.33], [2.34, 5.66, 16.33], [0.0, 4.31, 17.09], [2.3, 2.98, 17.33], [5.16, 2.98, 17.33], [3.73, 0.51, 17.32], [3.74, 0.05, 29.01], [3.74, 2.2, 28.31], [5.61, 1.12, 26.44], [3.74, 0.04, 25.25], [3.74, 2.2, 23.85], [5.62, 1.11, 22.26], [0.02, 6.37, 20.92], [3.75, 2.18, 19.62], [0.01, 0.05, 29.01], [0.02, 2.2, 28.31], [1.88, 1.12, 26.44], [0.02, 0.04, 25.25], [0.02, 2.2, 23.83], [1.86, 1.11, 22.26], [0.03, 0.03, 20.75], [0.02, 2.21, 19.31], [1.88, 3.27, 29.01], [1.88, 5.43, 28.31], [3.75, 4.35, 26.44], [1.88, 3.27, 25.25], [1.88, 5.42, 23.83], [3.75, 4.37, 22.26], [1.78, 3.34, 20.94], [1.87, 5.42, 19.29], [-1.85, 3.27, 29.01], [-1.85, 5.43, 28.31], [0.02, 4.35, 26.44], [-1.85, 3.27, 25.25], [-1.84, 5.42, 23.83], [0.02, 4.35, 22.27], [-1.74, 3.34, 20.93], [-1.83, 5.41, 19.29]], "largest_force_eV_per_A": 0.018}, "run_times": ["structure search with the learned potential PET-MAD and D3 (82 atoms): 173 s on 16 vCPUs (AMD EPYC).", "r²SCAN+rVV10 relaxation of a slab in our DFT code, 5 runs (32 to 82 atoms): 142 to 800 s each on 16 vCPUs (Intel Xeon).", "r²SCAN+rVV10 single point of a slab in our DFT code, 5 runs (32 to 82 atoms): 54 to 377 s each on 16 vCPUs (Intel Xeon)."]}